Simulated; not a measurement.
{"material": "amorphous SiO₂/largely crystalline HfO₂ with an oxide layer of 50% Lu and 50% Sc", "family": "dipole layers between amorphous silica and largely crystalline hafnia", "design": {"dopant": "Sc", "codopant": "Lu", "share": 50}, "added_cations_1e14_per_cm2": {"Lu": 3.63, "Sc": 3.63}, "method": "Learned potentials made this structure. NEP89 quenched the two films, and PET-MAD relaxed them, and then, with every mass set to 25 u, melted the middle of the stack at 5000 K, held it at 3200 K for 4.5 ps, cooled it to 1400 K in 9 ps and then to 100 K, and relaxed it. r²SCAN at 500 eV (PAW, Γ point, dipole correction) then relaxed it for up to 12 steps, towards 0.12 eV/Å. Atoms tagged 0 stayed where the potentials put them, and those tagged 2 moved as one body. The undoped stacks' and crystalline oxides' values were calculated beforehand in the DFT code, with the same PAW files. A threshold shift is the vacuum step of a blank, which is the same stack with a layer of HfO₂, less this stack's.", "check_against_measurements": "This method missed its check: for six elements, differences between mean shifts were 0.32 V off, where 0.25 was allowed and predicting no change gives 0.44. That supports a large change's direction, and not its size. The other quantities are unchecked. No measured shift was compared for Lu. Measured with Sc alone, in other stacks: −0.05 V for a whole film of its oxide, with fixed charge taken out (Adachi et al., ECS Transactions 11(4), 157, 2007).", "limits": "There is no silicon channel, gate metal or fixed charge, and the layer was put at the interface by hand. The potentials have no explicit long-range electrostatics. PET-MAD's energies favour large dipoles more than r²SCAN's do, so it probably exaggerates differences between layers. The slab's free faces can set its gap. The melt's height is fixed by an assumed volume for each oxide, which the added thickness mostly repeats.", "note": "This is one small glass. Its step scatters from glass to glass by 0.6 to 1.2 V, depending on the layer, so only the mean of many is a prediction. A state's shares are as the DFT code divides it among the atoms, and another division would give other shares.", "zero_of_the_shifts": "The blank only adds HfO₂ to HfO₂, which should shift nothing, yet its vacuum step lies 0.26 ± 0.05 V from that of the stack with no layer, for an unknown cause. So the zero of these shifts is unsure by about that much, and those from the blank were mostly more negative than the measured ones. This layer's mean shift is negative from the blank and positive from the stack with no layer, so the calculation doesn't show which way it moves a threshold.", "threshold_shift_of_all_cells_V": {"mean": -0.151, "standard_error": 0.079, "cells": 128, "mean_from_the_stack_with_no_layer": 0.113}, "r2SCAN": {"vacuum_step_hafnia_less_silica_eV": -0.829, "slab_gap_eV": 4.214, "highest_filled_state_shares": {"O": 0.95, "Si": 0.0, "Hf": 0.05, "Sc": 0.0, "Lu": 0.0}, "lowest_empty_state_shares": {"O": 0.39, "Si": 0.02, "Hf": 0.06, "Sc": 0.47, "Lu": 0.05}, "threshold_shift_V": -0.198, "largest_force_left_eV_per_angstrom": 0.126, "dopants": {"Lu": {"effective_coordination_number": 4.98, "oxygen_bond_angstrom": 2.204, "share_of_its_oxygens_on_Si": 0.38, "share_of_its_oxygens_on_Hf": 0.56}, "Sc": {"effective_coordination_number": 5.06, "oxygen_bond_angstrom": 2.096, "share_of_its_oxygens_on_Si": 0.19, "share_of_its_oxygens_on_Hf": 0.81}}, "Si_O_Si_bridges": 43, "oxygens_on_one_Si": 10, "O_O_bonds": 0}, "structure_from_the_learned_potentials": {"cell_angstrom": [10.5, 10.5, 29.0], "elements": "O Si O Si O O O O O O Si O Si O O O O Si O Si O O O Si O O Si O O O O Si Si Si O O Si O Si O O O O O O O Si Si Si O Si O Si Si O Si O O O O Si O Si Si O O O O O O Si O O Hf O O O O O O O Hf O O Hf O O Hf Hf Hf Hf O O O O O Hf O O O O O Hf O Hf Hf Hf O Hf O Hf Hf O O O Hf O Hf Hf O O O O Hf O O O O O O Hf O O Hf O O Hf O O Hf Hf O O O O O O O Sc O O Lu O O Lu O Sc Sc O O Lu O Lu Sc", "tags": "10001100010110110101101110011001111100011100111000100111100001000000010011211212221112221112221121211221212112211211211221221222211222112112221111111111111111111111", "positions_angstrom": [[1.251, 3.198, 10.283], [8.499, 0.38, 6.485], [6.005, 5.307, 8.077], [9.253, 5.872, 7.02], [5.873, 1.788, 12.054], [6.805, 3.553, 10.083], [2.183, 1.842, 8.266], [8.112, 10.235, 7.928], [0.698, 2.908, 6.346], [6.202, 9.039, 9.512], [9.8, 2.844, 7.193], [0.293, 5.647, 9.91], [0.995, 1.853, 9.387], [5.594, 0.103, 7.459], [4.595, 5.333, 12.391], [8.441, 2.345, 11.568], [1.512, 9.627, 7.934], [5.659, 8.209, 10.804], [10.091, 1.973, 8.529], [9.759, 6.888, 9.759], [4.382, 4.242, 9.797], [7.318, 10.379, 5.473], [6.816, 1.026, 9.745], [4.171, 5.448, 10.833], [4.546, 8.94, 11.738], [7.854, 5.862, 6.188], [1.434, 7.113, 6.171], [9.141, 10.465, 12.42], [2.463, 8.627, 9.924], [1.994, 0.681, 5.905], [9.397, 4.352, 7.559], [0.365, 8.249, 13.323], [9.263, 1.54, 12.706], [0.777, 3.516, 13.664], [1.133, 9.065, 12.106], [4.908, 6.817, 10.314], [5.011, 2.874, 6.27], [5.503, 6.865, 5.97], [4.252, 7.87, 5.978], [8.685, 6.518, 10.896], [1.428, 7.129, 13.706], [0.973, 0.453, 10.241], [9.069, 6.907, 8.284], [4.816, 9.271, 5.262], [10.353, 8.389, 9.979], [2.555, 5.593, 10.975], [8.078, 6.931, 12.323], [2.5, 8.381, 8.326], [2.096, 2.129, 6.661], [8.59, 2.023, 6.463], [1.066, 9.34, 10.509], [5.71, 4.23, 5.689], [5.738, 3.947, 8.954], [1.157, 4.708, 10.903], [8.214, 2.722, 19.535], [6.954, 2.14, 10.919], [0.614, 4.599, 12.426], [1.685, 7.072, 7.79], [0.053, 6.23, 6.052], [9.991, 10.393, 6.179], [1.025, 9.971, 6.404], [7.566, 5.767, 13.272], [6.66, 10.376, 8.641], [6.28, 5.552, 6.476], [3.852, 8.416, 7.445], [5.303, 1.534, 5.388], [3.381, 3.003, 6.236], [5.571, 2.79, 7.815], [1.128, 8.597, 5.576], [0.274, 2.11, 12.916], [5.718, 0.02, 5.836], [2.946, 6.941, 5.485], [1.198, 0.312, 20.137], [8.092, 9.782, 18.065], [6.43, 9.336, 21.918], [6.859, 7.94, 11.896], [8.725, 8.054, 18.615], [6.428, 4.09, 21.92], [10.287, 3.599, 14.953], [8.181, 3.764, 23.73], [8.18, 9.015, 23.731], [4.678, 5.204, 22.213], [4.434, 5.541, 20.04], [6.442, 0.775, 17.972], [10.102, 1.595, 19.572], [9.929, 9.338, 21.915], [1.187, 1.321, 23.678], [8.179, 10.453, 22.205], [8.32, 4.247, 18.188], [2.987, 1.847, 19.722], [9.782, 2.004, 16.045], [9.932, 1.363, 21.724], [4.681, 1.321, 23.677], [2.926, 4.091, 21.92], [3.681, 9.05, 14.218], [1.01, 7.942, 19.355], [4.681, 10.452, 22.206], [4.784, 0.344, 20.003], [1.177, 3.762, 23.738], [9.248, 7.849, 13.138], [1.16, 5.484, 20.047], [6.43, 6.614, 21.728], [2.929, 7.868, 23.31], [4.802, 2.89, 19.493], [2.929, 2.615, 23.305], [4.558, 4.571, 18.332], [9.93, 2.617, 23.306], [2.873, 5.756, 17.982], [9.838, 6.698, 19.558], [1.175, 9.015, 23.732], [1.179, 5.202, 22.212], [3.309, 2.412, 15.528], [8.369, 5.338, 19.997], [2.932, 1.368, 21.718], [8.098, 0.192, 19.972], [2.805, 6.892, 19.636], [4.675, 3.762, 23.734], [4.548, 10.051, 18.04], [2.079, 10.118, 15.056], [9.932, 4.087, 21.919], [8.172, 1.325, 23.675], [4.934, 6.75, 14.682], [1.186, 6.574, 23.682], [1.178, 10.454, 22.205], [6.068, 8.876, 17.203], [2.934, 6.618, 21.726], [2.928, 9.342, 21.923], [9.929, 6.613, 21.728], [8.181, 6.573, 23.683], [2.837, 0.669, 18.228], [6.484, 1.699, 19.737], [6.428, 1.364, 21.719], [4.681, 9.011, 23.731], [6.43, 7.865, 23.31], [4.497, 0.653, 16.19], [10.044, 0.173, 18.12], [9.93, 7.87, 23.307], [1.287, 2.863, 19.728], [10.199, 2.898, 17.85], [6.427, 2.616, 23.303], [8.181, 5.203, 22.21], [4.68, 6.571, 23.687], [3.079, 3.285, 17.452], [7.982, 2.85, 16.606], [6.408, 9.968, 14.314], [2.282, 3.602, 14.257], [6.42, 4.765, 17.742], [8.553, 1.554, 14.222], [5.279, 8.585, 15.385], [3.59, 8.586, 19.019], [5.187, 3.125, 15.113], [3.444, 7.254, 13.129], [8.428, 0.041, 16.162], [2.515, 9.196, 16.702], [6.552, 1.442, 15.812], [3.144, 1.038, 13.955], [1.452, 9.629, 18.42], [1.24, 4.362, 18.281], [0.213, 9.375, 14.517], [1.285, 1.31, 15.85], [5.81, 4.957, 14.049], [9.981, 5.466, 17.935], [4.8, 0.186, 12.967], [8.499, 9.875, 14.176]]}, "structure_after_r2SCAN": {"cell_angstrom": [10.5, 10.5, 29.0], "elements": "O Si O Si O O O O O O Si O Si O O O O Si O Si O O O Si O O Si O O O O Si Si Si O O Si O Si O O O O O O O Si Si Si O Si O Si Si O Si O O O O Si O Si Si O O O O O O Si O O Hf O O O O O O O Hf O O Hf O O Hf Hf Hf Hf O O O O O Hf O O O O O Hf O Hf Hf Hf O Hf O Hf Hf O O O Hf O Hf Hf O O O O Hf O O O O O O Hf O O Hf O O Hf O O Hf Hf O O O O O O O Sc O O Lu O O Lu O Sc Sc O O Lu O Lu Sc", "tags": "10001100010110110101101110011001111100011100111000100111100001000000010011211212221112221112221121211221212112211211211221221222211222112112221111111111111111111111", "positions_angstrom": [[1.289, 3.256, 10.212], [8.499, 0.38, 6.485], [6.005, 5.307, 8.077], [9.253, 5.872, 7.02], [6.063, 1.958, 12.081], [6.913, 3.571, 9.961], [2.183, 1.842, 8.266], [8.112, 10.235, 7.928], [0.698, 2.908, 6.346], [6.251, 8.991, 9.418], [9.8, 2.844, 7.193], [0.394, 5.734, 9.771], [0.998, 1.882, 9.379], [5.594, 0.103, 7.459], [4.657, 5.523, 12.495], [8.615, 2.399, 11.273], [1.512, 9.627, 7.934], [5.692, 8.221, 10.73], [10.091, 1.973, 8.529], [9.776, 6.901, 9.744], [4.478, 4.226, 9.932], [7.318, 10.379, 5.473], [6.741, 1.004, 9.778], [4.254, 5.48, 10.93], [4.601, 9.047, 11.585], [7.854, 5.862, 6.188], [1.434, 7.113, 6.171], [9.265, 10.595, 12.253], [2.433, 8.625, 9.927], [1.994, 0.681, 5.905], [9.397, 4.352, 7.559], [0.31, 8.282, 13.31], [9.384, 1.68, 12.486], [0.773, 3.719, 13.485], [1.158, 9.139, 12.132], [4.94, 6.825, 10.286], [5.011, 2.874, 6.27], [5.503, 6.865, 5.97], [4.252, 7.87, 5.978], [8.743, 6.438, 10.887], [1.402, 7.208, 13.718], [1.007, 0.487, 10.246], [9.069, 6.907, 8.284], [4.816, 9.271, 5.262], [10.326, 8.415, 10.022], [2.63, 5.611, 10.952], [8.091, 6.946, 12.268], [2.5, 8.381, 8.326], [2.096, 2.129, 6.661], [8.59, 2.023, 6.463], [1.052, 9.369, 10.515], [5.71, 4.23, 5.689], [5.738, 3.947, 8.954], [1.217, 4.786, 10.778], [8.119, 3.574, 18.975], [7.059, 2.204, 10.84], [0.57, 4.764, 12.249], [1.685, 7.072, 7.79], [0.053, 6.23, 6.052], [9.991, 10.393, 6.179], [1.025, 9.971, 6.404], [7.593, 5.868, 13.314], [6.66, 10.376, 8.641], [6.28, 5.552, 6.476], [3.852, 8.416, 7.445], [5.303, 1.534, 5.388], [3.381, 3.003, 6.236], [5.571, 2.79, 7.815], [1.128, 8.597, 5.576], [0.376, 2.254, 12.769], [5.718, 0.02, 5.836], [2.946, 6.941, 5.485], [1.2, 1.185, 19.493], [7.893, 10.445, 17.7], [6.363, 10.228, 21.343], [6.9, 7.948, 11.793], [8.742, 8.82, 18.143], [6.36, 4.981, 21.344], [10.209, 3.931, 14.658], [8.113, 4.655, 23.155], [8.112, 9.906, 23.156], [4.61, 6.095, 21.638], [4.399, 6.358, 19.424], [6.323, 1.5, 17.475], [10.026, 2.494, 19.066], [9.861, 10.229, 21.34], [1.119, 2.213, 23.103], [8.111, 11.344, 21.63], [8.28, 5.019, 17.548], [2.927, 2.697, 19.07], [9.65, 2.378, 15.774], [9.864, 2.254, 21.149], [4.613, 2.213, 23.102], [2.859, 4.982, 21.345], [3.582, 9.337, 13.928], [0.974, 8.777, 18.711], [4.613, 11.343, 21.631], [4.656, 1.236, 19.485], [1.11, 4.653, 23.163], [9.232, 7.917, 13.017], [1.102, 6.3, 19.464], [6.362, 7.505, 21.153], [2.861, 8.759, 22.734], [4.796, 3.752, 18.923], [2.861, 3.506, 22.73], [4.498, 5.391, 17.73], [9.862, 3.508, 22.731], [2.827, 6.539, 17.376], [9.833, 7.444, 18.985], [1.107, 9.906, 23.157], [1.112, 6.093, 21.637], [3.206, 2.595, 15.384], [8.296, 6.137, 19.342], [2.864, 2.259, 21.143], [8.003, 1.028, 19.486], [2.731, 7.685, 19.049], [4.607, 4.653, 23.158], [4.542, 10.732, 17.666], [1.924, 10.394, 14.589], [9.865, 4.978, 21.344], [8.104, 2.216, 23.1], [4.871, 7.163, 14.683], [1.118, 7.465, 23.107], [1.11, 11.345, 21.63], [6.089, 9.466, 17.026], [2.866, 7.509, 21.15], [2.86, 10.233, 21.348], [9.861, 7.505, 21.153], [8.113, 7.465, 23.108], [2.907, 1.502, 17.488], [6.419, 2.546, 19.168], [6.36, 2.255, 21.144], [4.613, 9.902, 23.156], [6.362, 8.757, 22.735], [4.613, 0.816, 15.632], [9.875, 1.084, 17.62], [9.862, 8.761, 22.732], [1.211, 3.71, 19.212], [10.095, 3.7, 17.346], [6.36, 3.508, 22.728], [8.114, 6.095, 21.635], [4.612, 7.462, 23.112], [2.953, 3.993, 17.149], [7.858, 3.372, 16.131], [6.398, 10.128, 13.983], [2.243, 3.83, 14.14], [6.34, 5.542, 16.854], [8.562, 1.812, 13.912], [5.168, 9.088, 15.226], [3.678, 9.327, 18.677], [5.012, 3.437, 15.015], [3.42, 7.416, 13.065], [8.321, 0.452, 15.813], [2.449, 9.725, 16.322], [6.536, 1.874, 15.256], [3.057, 1.347, 13.665], [1.26, 10.511, 17.773], [1.178, 5.141, 17.686], [0.063, 9.455, 14.433], [1.12, 1.525, 15.54], [5.877, 5.345, 14.364], [9.918, 6.249, 17.309], [4.734, 0.384, 12.717], [8.471, 10.056, 13.951]]}, "run_times": ["melt and quench of 2 cells with the learned potential PET-MAD, 64 runs (164 atoms): 2,068 to 5,318 s each on 4 vCPUs (AMD EPYC, Intel Xeon).", "r²SCAN relaxation, 128 runs (164 atoms): 130 to 958 s each on 16 vCPUs (AMD EPYC, Intel Xeon).", "HSE06 single point, 4 runs (164 atoms): 495 to 709 s each on 16 vCPUs (AMD EPYC)."]}